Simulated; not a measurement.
{"material": "amorphous Ge₂₅As₁₅Te₆₀", "family": "selector and phase-change alloys", "design": {"base": "Te", "second": "As", "second_percent": 15, "third": "Ge", "third_percent": 25, "fourth": null, "fourth_percent": 0}, "nominal_atomic_percent": {"As": 15.0, "Ge": 25.0, "Te": 60.0}, "method": "One cell of this glass, which learned potentials quenched from the melt and DFT then relaxed. One cell's values scatter about the glass's. The melts were cooled under a load, which was chosen to bring six trial glasses near their measured densities. So fast a quench leaves more disorder than a real glass has, and the composition may really crystallise or unmix. VASP then calculated the cells in r²SCAN+rVV10 at one k-point, without spin. A cell counts as relaxed if no force is over 0.15 eV/Å. A learned potential proposes how the ions follow a strain or a field, and directions in which it slides are pinned. That can leave one cell's modulus a fifth too high. The moduli are Voigt's averages, an upper bound. Neighbours are counted within 0.4 Å of the sum of their covalent radii but not across four-membered rings, and their means are over the atoms. The mean bond length averages each kind of bond's median. The formation energy is from the elements' crystals and molecules, whose runs had their own cutoff and k-meshes, with no correction. The electrons' responses are plain r²SCAN's. The spectrum is of independent electrons on a finer mesh, with the empty bands raised by HSE06's shift. Tauc's line is fitted where α is 100,000 to 400,000 per cm. The index is at 1550 nm, from that spectrum alone. The index leaves out the defects' absorption, below the Tauc gap or under 0.25 eV in r²SCAN. A nearly gapless cell's index can be a fifth from the others'.", "check_against_measurements": {"summary": "Against measurements on chalcogenide films and glasses, this method's mean error, and its root-mean-square error in a change, were: density 3% low and 4% (32 cases, and 1 with no value); Young's modulus 14% low and 20% (32 cases); index 7% high and 11% (18 cases); dielectric constant κ 4% high and 24% (8 cases, and 2 with no value); Tauc gap 22% low and 29% (27 cases). Over amorphous materials of all sorts, they were 1% high and 2% for 50 bond lengths, and 1% high and 13% for 53 coordination numbers. Between like materials the Tauc gap did no better than predicting no change. There were too few cases to judge dielectric constant κ. No formation energy or thermal conductivity was compared.", "properties": {"density": {"bar": "met", "least_change_taken_as_resolved": "10%"}, "Young's modulus": {"bar": "missed, with an error in a change of 20%, against a bar of 13% and 44% for predicting no change", "least_change_taken_as_resolved": "22%"}, "refractive index": {"bar": "missed, with an error in a change of 11%, against a bar of 3.5% and 22% for predicting no change", "least_change_taken_as_resolved": "13%"}, "mean bond length": {"bar": "missed, with an error in a change of 2.7% among films, against a bar of 2% and 22% for predicting no change", "least_change_taken_as_resolved": "4%"}, "mean coordination number": {"bar": "missed, with an error in a change of 13% (15% among films), against a bar of 10% and 69% for predicting no change", "least_change_taken_as_resolved": "17%"}}, "failed": {"Tauc gap, between like materials": "an error in a change of 29%, against a bar of 9% and 24% for predicting no change"}}, "atoms_in_the_cell": {"As": 16, "Ge": 26, "Te": 62}, "density_g_per_cm3": 5.223, "youngs_modulus_gpa": 20.062, "mean_coordination": 2.712, "mean_bond_length_angstrom": 2.644, "formation_energy_ev_per_atom": 0.076, "static_dielectric_constant": 22.744, "refractive_index": 4.114, "tauc_gap_ev": 0.684, "bulk_modulus_gpa": 15.292, "shear_modulus_gpa": 7.829, "electronic_dielectric_constant": 14.479, "hse06_gap_between_levels_at_gamma_ev": 0.721, "failures": [], "structure_from_the_learned_potential": {"cubic_cell_side_angstrom": 15.016, "positions_angstrom": {"As": [[1.43, 7.724, 10.859], [2.24, 5.676, 7.353], [12.794, 8.141, 0.856], [13.612, 5.772, 0.803], [11.027, 13.174, 11.015], [0.278, 3.82, 4.376], [3.768, 13.003, 11.881], [4.08, 2.314, 13.064], [14.9, 13.393, 12.882], [5.602, 0.631, 11.982], [5.738, 3.307, 14.598], [4.607, 4.8, 5.097], [13.697, 11.645, 3.764], [5.081, 13.945, 13.742], [11.116, 0.358, 12.109], [11.483, 10.437, 3.634]], "Ge": [[3.942, 5.439, 11.552], [9.456, 6.138, 7.863], [8.291, 14.475, 8.077], [13.587, 11.557, 1.296], [0.482, 0.587, 6.048], [5.234, 3.394, 3.21], [1.448, 13.212, 9.194], [12.222, 7.987, 9.62], [8.146, 2.727, 6.88], [11.115, 11.587, 8.047], [9.446, 10.528, 9.636], [7.321, 6.098, 1.922], [11.441, 2.783, 14.121], [8.382, 14.556, 14.44], [13.871, 5.035, 11.88], [5.981, 14.929, 5.382], [8.462, 10.004, 6.034], [13.585, 0.344, 12.14], [5.906, 7.095, 0.017], [0.366, 0.097, 3.644], [2.018, 14.6, 12.574], [2.398, 3.796, 5.744], [13.691, 3.972, 7.829], [7.478, 9.028, 9.268], [1.783, 10.175, 10.836], [0.631, 6.826, 5.864]], "Te": [[8.385, 1.935, 9.331], [7.034, 0.206, 1.519], [3.72, 8.686, 5.06], [5.682, 3.597, 7.17], [4.369, 7.687, 10.034], [11.884, 5.436, 13.81], [14.839, 9.65, 0.051], [1.153, 6.07, 3.366], [0.212, 13.123, 6.769], [6.295, 12.418, 1.667], [6.634, 7.262, 4.224], [2.971, 12.758, 5.397], [3.901, 4.396, 1.179], [5.526, 14.551, 7.89], [12.888, 14.201, 3.556], [14.404, 13.903, 0.434], [13.123, 8.336, 3.434], [7.753, 3.602, 2.593], [5.852, 12.439, 4.537], [14.096, 2.186, 13.905], [6.299, 10.414, 7.423], [13.213, 1.84, 6.294], [10.432, 8.396, 6.903], [0.733, 2.3, 2.308], [0.97, 4.703, 13.545], [13.942, 7.762, 11.808], [11.973, 5.017, 2.783], [11.74, 14.091, 8.663], [2.82, 10.923, 13.139], [10.975, 11.216, 1.156], [14.5, 11.557, 10.352], [8.427, 0.83, 5.109], [8.402, 12.878, 10.478], [6.057, 9.379, 11.445], [2.738, 9.282, 2.48], [8.061, 9.537, 3.546], [8.117, 8.559, 14.449], [13.42, 10.215, 8.022], [1.918, 1.6, 10.931], [9.819, 12.236, 5.882], [5.028, 9.576, 1.034], [7.211, 12.296, 13.704], [2.783, 0.775, 14.8], [7.982, 1.464, 12.721], [2.559, 1.61, 7.169], [1.144, 9.351, 5.959], [9.886, 4.428, 5.974], [14.54, 0.745, 9.763], [3.07, 10.988, 8.784], [11.81, 3.208, 9.478], [6.334, 5.229, 12.861], [10.97, 14.286, 14.509], [4.341, 0.989, 3.621], [10.836, 9.43, 11.474], [13.173, 6.139, 6.459], [0.786, 4.61, 9.219], [9.646, 6.99, 1.2], [2.548, 7.118, 13.218], [11.284, 2.539, 1.771], [6.995, 6.482, 8.464], [10.527, 5.53, 10.23], [1.829, 13.086, 2.844]]}}, "structure_relaxed_by_dft": {"cubic_cell_side_angstrom": 15.179, "positions_angstrom": {"As": [[1.498, 7.809, 10.921], [2.272, 5.722, 7.383], [12.904, 8.312, 0.959], [13.627, 5.884, 1.011], [11.235, 13.349, 11.308], [0.277, 3.899, 4.425], [3.794, 13.204, 12.014], [4.149, 2.304, 13.191], [15.038, 13.651, 12.971], [5.74, 0.636, 12.109], [5.778, 3.283, 14.767], [4.669, 4.758, 5.122], [13.574, 11.921, 3.569], [5.152, 14.148, 13.887], [11.27, 0.456, 12.23], [11.312, 10.855, 3.142]], "Ge": [[4.078, 5.572, 11.674], [9.569, 6.215, 7.997], [8.267, 14.486, 8.221], [13.76, 11.718, 1.092], [0.411, 0.536, 6.083], [5.322, 3.334, 3.246], [1.508, 13.406, 9.203], [12.517, 8.019, 9.74], [8.107, 2.682, 7.013], [11.35, 11.619, 8.317], [9.67, 10.571, 9.91], [7.27, 6.151, 1.963], [11.521, 2.991, 14.169], [8.499, 14.725, 14.785], [14.137, 5.112, 12.156], [5.986, 14.914, 5.567], [8.826, 10.049, 6.035], [13.766, 0.472, 12.255], [5.724, 7.084, 0.087], [0.298, 0.112, 3.674], [2.037, 14.815, 12.76], [2.398, 3.828, 5.767], [13.862, 3.995, 7.862], [7.627, 9.234, 9.387], [1.911, 10.279, 10.851], [0.668, 6.929, 5.906]], "Te": [[8.432, 1.829, 9.419], [7.065, 0.139, 1.72], [3.812, 8.629, 5.214], [5.627, 3.498, 7.238], [4.465, 7.882, 10.176], [12.096, 5.648, 13.977], [15.142, 9.644, 0.311], [1.094, 6.165, 3.388], [0.102, 13.239, 6.84], [6.183, 12.503, 1.627], [6.725, 7.406, 4.351], [2.877, 12.769, 5.428], [3.95, 4.341, 1.223], [5.464, 14.612, 8.086], [12.952, 14.503, 3.409], [14.655, 14.089, 0.344], [12.682, 8.573, 3.543], [7.813, 3.59, 2.521], [5.709, 12.473, 4.616], [14.203, 2.377, 13.98], [6.731, 10.703, 7.434], [13.331, 1.831, 6.376], [10.668, 8.371, 6.958], [0.806, 2.323, 2.385], [1.034, 4.946, 13.888], [14.225, 7.927, 11.924], [11.736, 5.172, 2.712], [11.899, 14.122, 8.897], [2.856, 11.055, 13.198], [11.243, 11.222, 0.503], [14.758, 11.673, 10.477], [8.469, 0.626, 5.401], [8.632, 12.908, 10.834], [6.076, 9.744, 11.439], [2.776, 9.359, 2.685], [8.161, 9.65, 3.578], [7.894, 8.591, 14.48], [13.688, 10.295, 8.232], [1.975, 1.678, 11.11], [10.529, 12.063, 5.899], [5.029, 9.616, 1.081], [7.218, 12.431, 14.031], [2.818, 0.86, 14.962], [8.088, 1.382, 12.991], [2.542, 1.564, 7.107], [1.208, 9.446, 6.034], [9.731, 4.492, 6.055], [14.804, 0.79, 9.896], [3.26, 11.256, 8.891], [11.866, 3.216, 9.357], [6.405, 5.233, 13.07], [11.153, 14.705, 14.699], [4.539, 0.857, 3.632], [11.105, 9.374, 11.657], [13.388, 6.134, 6.44], [0.808, 4.66, 9.234], [9.537, 7.011, 0.981], [2.627, 7.249, 13.326], [11.413, 2.62, 1.656], [7.145, 6.682, 8.709], [10.783, 5.534, 10.299], [1.719, 13.206, 2.905]]}}, "run_times": ["melt and quench on a learned NEP in LAMMPS, and an anneal on PET-MAD-S 1.6, 6 runs (96 to 104 atoms): 711 to 915 s each on 4 vCPUs (AMD EPYC, Intel Xeon).", "r²SCAN+rVV10 relaxation in VASP, 6 runs (96 to 104 atoms): 555 to 1,288 s each on 16 vCPUs (AMD EPYC, Intel Xeon).", "r²SCAN response to a field in VASP, 4 runs (96 to 104 atoms): 2,801 to 4,107 s each on 16 vCPUs (AMD EPYC, Intel Xeon).", "r²SCAN+rVV10 force constants in VASP, 4 runs (96 to 104 atoms): 519 to 1,252 s each on 16 vCPUs (AMD EPYC, Intel Xeon).", "r²SCAN+rVV10 elastic constants in VASP, 6 runs (96 to 104 atoms): 765 to 1,900 s each on 16 vCPUs (AMD EPYC, Intel Xeon).", "HSE06 levels in VASP, 4 runs (96 to 104 atoms): 162 to 324 s each on 16 vCPUs (AMD EPYC, Intel Xeon).", "r²SCAN optical spectrum in VASP, 4 runs (96 to 104 atoms): 582 to 774 s each on 16 vCPUs (AMD EPYC)."]}